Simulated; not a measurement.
{"formula": "Y3InS6", "space_group": "Cmc2_1", "property": "band gap", "method": {"name": "HSE06, without phonons or spin–orbit coupling, but for the values that name the coupling", "program": "dft", "known_error": "In our tests on 150 semiconductors to which it gave 1 to 4 eV, HSE06 missed the measured gap by 0.3 eV on average, and was up to about 1 eV too narrow in ionic ones."}, "notes": ["HSE06's band edges were sought on its k-mesh, at points where the ground state's bands lie at or near their edges, and where its own levels pointed to a narrower gap. So a place that symmetry doesn't fix is usually taken from those bands, and is only rough.", "Coordinates of k are in the reciprocal axes of the conventional cell."], "values": {"band_gap_eV": 3.02, "gap_type": "indirect", "valence_top_at": "zone-boundary point k = (0, 1, 0)", "conduction_bottom_at": "near k = (0.25, 0, 0.41)", "least_direct_gap_eV": 3.17, "least_direct_gap_at": "zone-boundary point k = (0, 1, 0)", "band_gap_with_spin_orbit_eV": 3.01}, "structure": {"cell": {"a": 10.72, "b": 13.388, "c": 6.594}, "sites": [["Y", "4a", 0, 0.096, 0], ["Y", "8b", 0.1865, 0.4009, 0.0863], ["In", "4a", 0, 0.2986, 0.6129], ["S", "4a", 0, 0.2806, 0.2464], ["S", "4a", 0, 0.466, 0.7821], ["S", "8b", 0.1627, 0.031, 0.2912], ["S", "8b", 0.1719, 0.2279, 0.8167]], "relaxed_in": "r²SCAN", "starting_structure": "a calculated one from the Alexandria database"}, "ground_state": {"method": "r²SCAN", "program": "dft", "energy_above_hull_meV_per_atom": 13, "band_gap_eV": 2.43, "magnetic_order": "none"}, "notes_on_the_results": {"notes": ["The gap with spin–orbit coupling is HSE06's, less the 0.01 eV that the coupling takes from the gap in r²SCAN on this structure."]}, "run_times": {"this_property": ["HSE06 single point with band energies (20 atoms, 36 k-points, bands at 5 k-points): 37 s on 32 vCPUs (AMD EPYC).", "r²SCAN+SOC single point with band energies (20 atoms, 24 k-points, with a search for the band edges over many further k-points): 74 s on 16 vCPUs (AMD EPYC).", "Together these used 39 vCPU-minutes.", "Of these, the runs added for a study of the band edges with spin–orbit coupling (methods run: r²SCAN+SOC) used 20 vCPU-minutes.", "A calculation may also rest on runs that weren't added for it."]}}